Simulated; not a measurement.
{"formula": "MgZr(BO3)2", "space_group": "R-3", "property": "refractive index and optical absorption", "method": {"name": "r²SCAN by independent particles, moved to HSE06's gap, without excitons, local fields, phonons or spin–orbit coupling", "program": "dft", "known_error": "In our tests on 54 crystals with direct gaps over 1.2 eV, it missed the refractive index measured below the gap by 3% on average, while Abbe numbers were about a quarter too high, and absorption near the edge was often only half the measured."}, "notes": ["The onsets share the error of HSE06's gap. In our tests on 19 crystals other than halides to which it gave over 6 eV, HSE06 missed the measured gap, mostly an edge of absorption, by 0.65 eV on average, and was usually too narrow.", "Coordinates of k are in the reciprocal axes of the conventional cell.", "The remaining notes are on the crystal's structure and ground state.", "The gap in r²SCAN is typically 20 to 30% too narrow, by our tests."], "structure": {"cell": {"a": 4.753, "c": 15.169}, "sites": [["Mg", "3a", 0, 0, 0], ["Zr", "3b", 0, 0, 0.5], ["B", "6c", 0, 0, 0.2515], ["O", "18f", 0.0021, 0.2908, 0.2502]], "relaxed_in": "r²SCAN", "starting_structure": "a calculated one, made by putting other elements into a structure from the Materials Project or the Crystallography Open Database and relaxing it with the learned potential PET-OMat"}, "values": {"refractive_index_at_long_wavelengths": 1.8, "electronic_permittivity": 3.24, "refractive_index_at_589_nm": 1.82, "refractive_index_at_589_nm_by_polarisation": {"across c": 1.84, "along c": 1.78}, "birefringence_at_long_wavelengths": 0.064, "birefringence_at_589_nm": 0.066, "abbe_number": 53, "onset_of_direct_absorption_at_1_per_μm_eV": 6.18, "onset_above_band_gap_eV": 0.1, "onset_of_direct_absorption_at_10_per_μm_eV": 6.56, "direct_absorption_at_589_nm_per_μm": 0, "efficiency_of_an_ideal_solar_cell_0.5_μm_thick_by_direct_absorption_percent": 0.0}, "ground_state": {"method": "r²SCAN", "program": "dft", "energy_above_hull_meV_per_atom": 16, "magnetic_order": "none"}, "notes_on_the_results": {"notes": ["Every transition is moved up by 1.25 eV, which makes the least direct gap 6.17 eV, as in HSE06. The band gap in HSE06 is 6.07 eV, and without phonons nothing is absorbed between the two.", "The transition across r²SCAN's least direct gap, at the zone-boundary point k = (0.5, 0, 0.5), is weak: its Kane energy 2|p|²/m is 0.12 eV, as a mean over polarisations (0.11 across c and 0.12 along c). The first transition at that point whose mean Kane energy is 1 eV or more lies 1.52 eV higher.", "Up to 13 eV, the mean ε₂, smoothed, has peaks of 3.3 at 7.1 eV, 3.3 at 7.9 eV and 4.7 at 11.2 eV."]}, "run_times": {"this_property": ["HSE06 single point with band energies (10 atoms, 4×4×4 k-mesh, bands at 1 k-point): 7 s on 16 vCPUs (AMD EPYC).", "r²SCAN single point with independent-particle optics, 2 runs (10 atoms, 196 k-points): 5 s (1 k-point for the optics, 22 empty bands) and 64 s (30 empty bands) on 4 vCPUs (AMD EPYC).", "Together these used 6.5 vCPU-minutes."]}}